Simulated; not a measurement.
{"formula": "Sm(SeO3)Cl", "space_group": "Pnma", "property": "Bader charges", "method": {"name": "r²SCAN, with Bader's analysis of the density", "program": "our DFT code", "known_error": "In our tests on ten compounds of lanthanides with 4f in the core, our DFT code's charge on the lanthanide was 0.03 to 0.08 e higher than VASP's, and no other element's differed by more."}, "notes": ["A Bader charge is not an oxidation state: in a salt it's usually smaller, and in an alloy it also counts how the atoms share the space.", "Our own script averages the atoms' charges, and gives any maximum of the density on a bond between two like atoms of a non-metal or metalloid to those atoms.", "The remaining notes are on the crystal's structure and ground state.", "Sm is calculated as trivalent, with its 4f electrons held in the core, so their moment and levels are left out. Its PAW file is pslibrary's, regenerated with an added f projector that was set by agreement with VASP.", "Sm's empty 4f level may really lie below the conduction band, and narrow the gap.", "The gap in r²SCAN is usually too narrow, unless a real 4f level lies inside it."], "structure": {"cell": {"a": 7.38, "b": 7.104, "c": 8.974}, "sites": [["Sm", "4c", 0.1087, 0.25, 0.0382], ["Se", "4c", 0.213, 0.25, 0.6308], ["Cl", "4c", 0.4438, 0.25, 0.1823], ["O", "4c", 0.2519, 0.25, 0.8145], ["O", "8d", 0.143, 0.5754, 0.0688]], "relaxed_in": "r²SCAN", "starting_structure": "a calculated one from the Materials Project"}, "values": {"mean_charges_e": {"Sm": 2.28, "Se": 2.13, "Cl": -0.77, "O": -1.21}, "mean_basin_volumes_Å3": {"Sm": 15.8, "Se": 16.9, "Cl": 34.9, "O": 16.6}}, "ground_state": {"method": "r²SCAN", "program": "our DFT code", "energy_above_hull_meV_per_atom": 0, "magnetic_order_without_4f_moments": "none"}, "run_times": {"this_property": ["Our DFT code, r²SCAN single point with Bader charges (24 atoms, 96 k-points): 18 s on 16 vCPUs (AMD EPYC)."]}}